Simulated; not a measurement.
{"formula": "K2SrCu(NO2)6", "space_group": "Fmmm", "property": "refractive index and optical absorption", "method": {"name": "r²SCAN by independent particles, moved to HSE06's gap, without excitons, local fields, phonons or spin–orbit coupling", "program": "dft", "known_error": "We have no test on magnets, and in our tests on 54 other crystals with direct gaps over 1.2 eV, it missed the refractive index measured below the gap by 3% on average."}, "notes": ["The onsets share the error of HSE06's gap. In our tests on nine magnetic oxides of copper, HSE06's gap was always wider than the measured one, by 1.4 eV on average.", "The remaining notes are on the crystal's structure and ground state.", "r²SCAN can choose the wrong magnetic order, or give one to a crystal that really has none."], "caution": "Some of these results are doubtful; see the notes after them.", "values": {"refractive_index_at_long_wavelengths": 1.69, "electronic_permittivity": 2.84, "refractive_index_at_589_nm": 1.73, "refractive_index_at_589_nm_by_polarisation": {"along a": 1.76, "along b": 1.76, "along c": 1.67}, "birefringence_at_long_wavelengths": 0.075, "birefringence_at_589_nm": 0.094, "abbe_number": 17, "onset_of_direct_absorption_at_1_per_μm_eV": 2.86, "onset_above_band_gap_eV": 0.02, "onset_of_direct_absorption_at_10_per_μm_eV": 4.26, "direct_absorption_at_589_nm_per_μm": 0, "efficiency_of_an_ideal_solar_cell_0.5_μm_thick_by_direct_absorption_percent": 3.8}, "structure": {"cell": {"a": 10.367, "b": 10.401, "c": 10.905}, "sites": [["K", "8f", 0.25, 0.25, 0.25], ["Sr", "4a", 0, 0, 0], ["Cu", "4b", 0, 0, 0.5], ["N", "8g", 0.3042, 0, 0], ["N", "8h", 0, 0.3044, 0], ["N", "8i", 0, 0, 0.2876], ["O", "16m", 0, 0.1022, 0.2268], ["O", "16n", 0.2424, 0, 0.0977], ["O", "16o", 0.1028, 0.2428, 0]], "relaxed_in": "r²SCAN", "starting_structure": "a measured one from the Crystallography Open Database"}, "ground_state": {"method": "r²SCAN", "program": "dft", "energy_above_hull_meV_per_atom": 141, "magnetic_order": "antiferromagnetic"}, "notes_on_the_results": {"notes": ["Every transition is moved up by 2.04 eV, which makes the least direct gap 2.86 eV, as in HSE06. The band gap in HSE06 is 2.84 eV, and without phonons nothing is absorbed between the two.", "The transition across r²SCAN's least direct gap is forbidden or nearly so: its Kane energy 2|p|²/m is under 0.01 eV. The first transition at that point whose mean Kane energy is 1 eV or more lies 1.67 eV higher.", "Some polarisation reaches 1 per μm at 2.86 eV, and each has done so by 3.16 eV. But they don't all reach it at once until 4.12 eV. By axis, it is first reached at 2.88 eV along a, 3.16 eV along b and 2.86 eV along c.", "Up to 10 eV, the mean ε₂, smoothed, has peaks of 0.35 at 3.4 eV, 3.0 at 4.6 eV, 0.66 at 5.7 eV and 7.9 at 7.3 eV.", "Sunlight (AM1.5G) offers 2.8 mA/cm² above the band gap of 2.84 eV, of which a film 500 nm thick on a mirror, with no reflection at its front, absorbs 1.6. With only the radiative loss of a perfect absorber with that gap, a film's efficiency would be 3.8%. That is as uncertain as the absorption near the edge.", "The shift exceeds the gap that it corrects, so the strength of the absorption near the edge is uncertain. Where that absorption is strong, the index is uncertain too, even at long wavelengths. In a magnet one shift for all transitions is crude, and those within an ion's own shell, which colour many such crystals, are missing.", "The remaining notes are on the crystal's structure and ground state.", "The spins lie 7.3 Å or more apart and hardly couple, so they would be paramagnetic at all but the lowest temperatures.", "Without a U, the gap in r²SCAN of a compound with moments on an open d shell can be several times too narrow."]}, "run_times": {"this_property": ["HSE06 single point with band energies (44 atoms, 16 k-points, bands at 5 k-points, spin-polarised): 70 s on 32 vCPUs (AMD EPYC).", "r²SCAN single point with independent-particle optics, 2 runs (44 atoms, 64 k-points, spin-polarised): 41 s (1 k-point for the optics, 66 empty bands) and 46 min (138 empty bands) on 16 vCPUs (AMD EPYC).", "Together these used 13 vCPU-hours."]}}